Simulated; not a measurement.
{"formula": "C21H14O2S", "space_group": "P2_1", "property": "band gap", "method": {"name": "HSE06, without phonons or spin–orbit coupling, but for the values that name the coupling", "program": "dft", "known_error": ""}, "notes": ["HSE06's band edges were sought on its k-mesh, at points where the ground state's bands lie at or near their edges, and where its own levels pointed to a narrower gap. So a place that symmetry doesn't fix is usually taken from those bands, and is only rough.", "Coordinates of k are in the reciprocal axes of the conventional cell."], "structure": {"cell": {"a": 7.921, "b": 5.795, "c": 16.715, "beta": 97.81}, "sites": [["C", "2a", 0.0209, 0, 0.13], ["C", "2a", 0.0288, 0.7861, 0.1786], ["C", "2a", 0.1102, 0.2689, 0.5996], ["C", "2a", 0.1076, 0.225, 0.7841], ["C", "2a", 0.1425, 0.3196, 0.5232], ["C", "2a", 0.1442, 0.6192, 0.8897], ["C", "2a", 0.1566, 0.8089, 0.9412], ["C", "2a", 0.1642, 0.0552, 0.6352], ["C", "2a", 0.1904, 0.652, 0.186], ["C", "2a", 0.2263, 0.1599, 0.4781], ["C", "2a", 0.2492, 0.8969, 0.5939], ["C", "2a", 0.2577, 0.2071, 0.3986], ["C", "2a", 0.2728, 0.3528, 0.797], ["C", "2a", 0.2802, 0.9443, 0.5143], ["C", "2a", 0.2859, 0.5501, 0.8538], ["C", "2a", 0.3087, 0.9304, 0.9566], ["C", "2a", 0.339, 0.048, 0.3561], ["C", "2a", 0.3643, 0.7849, 0.4693], ["C", "2a", 0.3933, 0.8355, 0.3919], ["C", "2a", 0.4377, 0.6734, 0.8688], ["C", "2a", 0.4489, 0.8632, 0.9201], ["H", "2a", 0.0396, 0.3894, 0.6322], ["H", "2a", 0.0458, 0.8607, 0.9682], ["H", "2a", 0.1007, 0.4829, 0.4956], ["H", "2a", 0.1754, 0.5003, 0.1465], ["H", "2a", 0.2231, 0.5865, 0.2475], ["H", "2a", 0.2168, 0.3718, 0.3719], ["H", "2a", 0.2944, 0.7567, 0.1697], ["H", "2a", 0.2918, 0.7337, 0.6216], ["H", "2a", 0.317, 0.0766, 0.9971], ["H", "2a", 0.3637, 0.0853, 0.2952], ["H", "2a", 0.4065, 0.6223, 0.4971], ["H", "2a", 0.4329, 0.4595, 0.0681], ["H", "2a", 0.4608, 0.7141, 0.3584], ["H", "2a", 0.4536, 0.1191, 0.1593], ["O", "2a", 0.1508, 0.0811, 0.1083], ["O", "2a", 0.3941, 0.2934, 0.764], ["S", "2a", 0.0994, 0.9704, 0.7276]], "relaxed_in": "r²SCAN+rVV10", "starting_structure": "a measured one from the Crystallography Open Database"}, "values": {"band_gap_eV": 1.76, "gap_type": "indirect", "valence_top_at": "zone-boundary point k = (0.5, 0, −0.5)", "conduction_bottom_at": "zone-boundary point k = (0, 0.5, 0)", "least_direct_gap_eV": 1.82, "least_direct_gap_at": "near k = (0.5, 0.38, −0.42)", "band_gap_with_spin_orbit_eV": 1.76}, "ground_state": {"method": "r²SCAN+rVV10", "program": "dft", "energy_above_hull_meV_per_atom": 199, "band_gap_eV": 1.13, "magnetic_order": "none"}, "notes_on_the_results": {"notes": ["Spin–orbit coupling doesn't change the gap in r²SCAN on this structure, and so is taken not to change HSE06's."]}, "run_times": {"this_property": ["HSE06 single point with band energies (76 atoms, 18 k-points, bands at 7 k-points): 91 s on 32 vCPUs (Intel Xeon).", "r²SCAN single point, 2 runs (76 atoms): 14 s (12 k-points) and 33 s (60 k-points) on 16 vCPUs (Intel Xeon).", "r²SCAN single point with band energies, 3 runs (76 atoms, 12 k-points): from 19 s (bands at 11 k-points) to 50 s (bands at 42 k-points) on 16 vCPUs (Intel Xeon), summing to 1.9 min.", "r²SCAN+SOC single point with band energies (76 atoms, 12 k-points, with a search for the band edges over many further k-points): 8.4 min on 16 vCPUs (Intel Xeon).", "Together these used 3.8 vCPU-hours.", "Of these, the runs added for a study of the band edges with spin–orbit coupling (methods run: r²SCAN, r²SCAN+SOC) used 3.0 vCPU-hours.", "A calculation may also rest on runs that weren't added for it."]}}